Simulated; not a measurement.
{"formula": "YMnGa4", "space_group": "Cmcm", "property": "Bader charges", "method": {"name": "r²SCAN, with Bader's analysis of the density", "program": "our DFT code", "known_error": "In our tests on over 100 crystals, our DFT code's and VASP's mean charges of an element differed by 0.01 e in the median, and by about 0.3 e at most, in perchlorates, where our DFT code's match a calculation with all the electrons."}, "notes": ["Sites are numbered by element in the order of the structure's list, and are given only where an element's atoms differ by 0.05 e or more.", "A Bader charge is not an oxidation state: in a salt it's usually smaller, and in an alloy it also counts how the atoms share the space.", "Our own script averages the atoms' charges, and gives any maximum of the density on a bond between two like atoms of a non-metal or metalloid to those atoms.", "Electrons between the atoms, as in an electride, count as an atom's unless the density has a maximum there.", "The remaining notes are on the crystal's structure and ground state.", "r²SCAN can give a metal moments that are too large, or that the real one lacks, and can choose the wrong order."], "values": {"mean_charges_e": {"Y": 1.61, "Mn": 0.21, "Ga": -0.45}, "charges_of_unlike_sites_e": {"Ga1": -0.41, "Ga2": -0.38, "Ga3": -0.51}, "mean_basin_volumes_Å3": {"Y": 15.9, "Mn": 14.3, "Ga": 19.3}}, "structure": {"cell": {"a": 4.16, "b": 16.183, "c": 6.377}, "sites": [["Y", "4c", 0, 0.3911, 0.25], ["Mn", "4c", 0, 0.7279, 0.25], ["Ga", "4a", 0, 0, 0], ["Ga", "4c", 0, 0.574, 0.25], ["Ga", "8f", 0, 0.1727, 0.0487]], "relaxed_in": "r²SCAN", "starting_structure": "a calculated one from the Alexandria database"}, "ground_state": {"method": "r²SCAN", "program": "our DFT code", "energy_above_hull_meV_per_atom": 76, "magnetic_order": "antiferromagnetic"}, "run_times": {"this_property": ["Our DFT code, r²SCAN single point with Bader charges (24 atoms, 192 k-points, spin-polarised): 1.8 min on 16 vCPUs (Intel Xeon)."]}}